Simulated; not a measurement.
{"formula": "ZnCoCm2O6", "space_group": "R-3", "property": "magnetic ground state among collinear orders", "method": {"name": "r²SCAN+U (U = 2.3 eV on Co)", "program": "dft", "known_error": "On oxides and halides with a U in our tests, it told rightly whether a magnet has a net moment or is an antiferromagnet in 158 of 184, missed measured ordered moments by 0.3 μB on average, and gave an order to 10 of 11 that really have none."}, "notes": ["The moments are spins alone, and a site's is that within a sphere whose radius is about 0.4 of its atom's shortest bond.", "The values with spin–orbit coupling rest on a further run, with no atom moved and the spins started along c. All the others leave it out.", "Nearly all the compounds of Cm from which the hull is built are copies of like elements' compounds, so a missing competing phase is likelier than usual.", "In our tests on oxides, the gap in r²SCAN with a U missed measured ones by 0.5 eV on average, and was about as often too wide as too narrow.", "With spin–orbit coupling a gap in r²SCAN+U is usually too narrow, so it needn't be nearer the real one than the gap without."], "caution": "Some of these results are doubtful; see the notes after them.", "values": {"magnetic_order": "antiferromagnetic", "kind_of_order_is_decided_in_this_method": true, "net_moment_μB_per_formula_unit": 0.0, "site_moments_μB": {"Co": [1.12, -1.12], "Cm": [6.38, -6.38]}, "with_spin_orbit": {"sizes_of_spin_moments_μB": {"Co": 1.13, "Cm": 6.19}}, "without_it_on_the_same_k_points": {"sizes_of_spin_moments_μB": {"Co": 1.12, "Cm": 6.38}}, "list_of_orders": [{"order": "the ground state's order (spins opposed in all of the Cm–Co pairs at 3.19 Å, none at 3.36 Å and all of the Cm–Cm pairs at 5.34 Å)", "energy_meV_per_magnetic_atom": -8.4}, {"order": "spins opposed in half of the Cm–Co pairs at 3.19 Å, half at 3.36 Å and none of the Cm–Cm pairs at 5.34 Å", "energy_meV_per_magnetic_atom": -8.0}, {"order": "spins opposed in all of the Cm–Co pairs at 3.19 Å, 1/3 at 3.36 Å and 2/3 of the Cm–Cm pairs at 5.34 Å", "energy_meV_per_magnetic_atom": -7.6}, {"order": "parallel spins", "energy_meV_per_magnetic_atom": 0}, {"order": "Cm opposed to Co (spins opposed in all of the Cm–Co pairs at 3.19 Å, all at 3.36 Å and none of the Cm–Cm pairs at 5.34 Å)", "energy_meV_per_magnetic_atom": 1.4}]}, "structure": {"cell": {"a": 5.507, "c": 12.837}, "sites": [["Zn", "3a", 0, 0, 0], ["Co", "3b", 0, 0, 0.5], ["Cm", "6c", 0, 0, 0.2536], ["O", "18f", 0.0193, 0.4315, 0.2491]], "relaxed_in": "r²SCAN+U (U = 2.3 eV on Co)", "starting_structure": "a guess, made by putting other elements into another crystal's structure, with its cell estimated from like compounds, by learned potentials and a fit to DFT's volumes"}, "ground_state": {"method": "r²SCAN+U", "program": "dft", "energy_above_hull_meV_per_atom": 78}, "notes_on_the_results": {"notes": ["By their coarse meshes of k-points, the list's energies can be several meV off.", "One compound that might be among its lowest competing phases, Co₃Cm₄O₁₀ (structure by analogy, space group P2_1/c, with 68 atoms in its primitive cell), went uncalculated, so the energy above the hull may be too low.", "Spins are opposed in all of the Cm–Co pairs at 3.16 Å and in none at 3.37 Å. The spins form (001) layers 1.1 to 2.0 Å apart, three up and three down. The pairs that O bridges at over 140° are Cm–O–Cm at 5.33 Å (161°), all opposed.", "This is the lowest state found from 15 collinear starts. The list's distances and energies, per Co or Cm atom, are from rougher runs with fewer k-points, on the structure relaxed from parallel spins. With the two compared states relaxed and with the full k-points, this state lies 9.1 meV per Co or Cm atom below parallel spins. The list leaves out further states, from −5.9 up.", "The electrons with a U may settle in several states, and this is the lowest that a search found in this cell. A run that starts from free atoms' orbitals, with high parallel spins, ends instead in a metal. Before DFT's relaxation, which may have begun from a structure that a learned potential had relaxed, that lies 72 meV per atom above the lowest state that a search of the orbitals finds."]}}